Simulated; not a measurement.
{"formula": "MnPd3Cu2", "space_group": "Cmmm", "property": "Bader charges", "method": {"name": "r²SCAN, with Bader's analysis of the density", "program": "our DFT code", "known_error": "In our tests on over 100 crystals, our DFT code's and VASP's mean charges of an element differed by 0.01 e in the median, and by about 0.3 e at most, in perchlorates, where our DFT code's match a calculation with all the electrons."}, "notes": ["Sites are numbered by element in the order of the structure's list, and are given only where an element's atoms differ by 0.05 e or more.", "A Bader charge is not an oxidation state: in a salt it's usually smaller, and in an alloy it also counts how the atoms share the space.", "Our own script averages the atoms' charges, and gives any maximum of the density on a bond between two like atoms of a non-metal or metalloid to those atoms.", "Electrons between the atoms, as in an electride, count as an atom's unless the density has a maximum there.", "The remaining notes are on the crystal's structure and ground state.", "r²SCAN can give a metal moments that are too large, or that the real one lacks, and can choose the wrong order."], "structure": {"cell": {"a": 4.26, "b": 12.762, "c": 6.062}, "sites": [["Mn", "4i", 0, 0.1652, 0], ["Pd", "4k", 0, 0, 0.2562], ["Pd", "8n", 0, 0.3347, 0.2553], ["Cu", "2b", 0.5, 0, 0], ["Cu", "2c", 0.5, 0, 0.5], ["Cu", "4j", 0, 0.1682, 0.5]], "relaxed_in": "r²SCAN", "starting_structure": "a calculated one from the Alexandria database"}, "values": {"mean_charges_e": {"Mn": 0.91, "Pd": -0.44, "Cu": 0.2}, "charges_of_unlike_sites_e": {"Pd1": -0.4, "Pd2": -0.46}, "mean_basin_volumes_Å3": {"Mn": 10.6, "Pd": 16.4, "Cu": 11.2}}, "ground_state": {"method": "r²SCAN", "program": "our DFT code", "energy_above_hull_meV_per_atom": 0, "magnetic_order": "antiferromagnetic"}, "run_times": {"this_property": ["Our DFT code, r²SCAN single point with Bader charges (24 atoms, 288 k-points, spin-polarised): 1.7 min on 16 vCPUs (Intel Xeon)."]}}